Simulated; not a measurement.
{"formula": "La10Se19", "space_group": "P4_2/n", "property": "point defect", "of": {"defect": "P on Se's site", "site": ["Se", "8g", 0.0708, 0.6145, 0.7492]}, "method": {"name": "DD-RSH-CAM supercell at one k-point, with the atoms held where r²SCAN+rVV10 left them after a search in PBEsol, and corrected for its size", "program": "VASP 6.6.1, with our DFT code for the band gap and the permittivities, and pydefect 0.10.1 for the correction", "known_error": "Four deep acceptors' levels were 0.4 to 1.2 eV deeper than measured."}, "notes": ["Only the nearest neighbours are listed, so longer bonds may be left out."], "caution": "Some of these results are doubtful; see the notes after them.", "values": {"host_band_gap_eV": 1.01}, "structure": {"origin_choice": 2, "cell": {"a": 9.462, "c": 17.107}, "sites": [["La", "4e", 0.75, 0.25, 0.1153], ["La", "8g", 0.043, 0.1528, 0.3795], ["La", "8g", 0.0543, 0.1482, 0.8964], ["Se", "2a", 0.25, 0.25, 0.25], ["Se", "4e", 0.75, 0.25, 0.4341], ["Se", "8g", 0.028, 0.6786, 0.2504], ["Se", "8g", 0.0486, 0.1522, 0.0736], ["Se", "8g", 0.0525, 0.1488, 0.5631], ["Se", "8g", 0.0708, 0.6145, 0.7492]], "relaxed_in": "r²SCAN+rVV10", "starting_structure": "a calculated one from the Materials Project"}, "ground_state": {"method": "r²SCAN+rVV10", "program": "our DFT code", "energy_above_hull_meV_per_atom": 0, "magnetic_order": "none"}, "notes_on_the_results": {"notes": ["Charges from +1 to −1 were calculated, in a supercell of 58 atoms whose images lie 9.5 Å apart. There, at one mean-value k-point, away from Γ, VASP relaxed eleven defect structures with PBEsol, and then, with r²SCAN+rVV10, the best at each charge that the defect held. A relaxation stops, often at its first step in the second functional, once it is predicted to gain under 4 meV more in the first or 8 meV in the second, and that gain is counted. One that runs out of steps may have up to 50 meV left. The size correction (after Kumagai and Oba) uses a static permittivity of 16 to 29 by axis. Of three sites it is on the one that is lowest at a charge of −1, by 1.36 and 1.61 eV in PBEsol. Its other charges were started only there, and on another site its levels may differ. Of the six sites that Se has, only three were calculated.", "VASP then ran DD-RSH-CAM on two of the defect's structures and on the perfect cell, with the atoms held. Those are the states that were stable in r²SCAN or might become so, and the hybrid hasn't tested any other charge. The valence-band top is the perfect cell's highest level, moved by r²SCAN's step from its k-point to the true top, and the gap of 1.0 eV is DD-RSH-CAM's by our DFT code. DD-RSH-CAM's share of exact exchange falls from 100% at short range to 10% at long range, which is the inverse of the crystal's electronic permittivity, and is half way between at 0.4 Å.", "As the Fermi level rises through the gap, the defect's charge seems to go from +1 to −1. (+1/−1) isn't settled: at a charge of 0, not every starting structure settled in the search for a distortion that traps its hole. Whatever that state's energy, the charges +1 and −1 cross 0.46 eV above the valence-band top and 0.55 eV below the conduction-band bottom, so the acceptor level is at least that deep. The charge of +1 may not be stable at all, since the state at a charge of 0 may lie lower.", "Counting from the valence-band top, the study from r²SCAN+rVV10's energies, in HSE06's gap of 1.0 eV, has (+1/−1) unsettled at 0.27 eV.", "At a charge of −1, it has 2 Se at 2.31 to 2.35 Å and 1 La at 2.97 Å, where Se had 2 Se at 2.51 to 2.93 Å and 1 La at 3.05 Å. At a charge of +1, it has 2 Se at 2.31 Å, where Se had 2 Se at 2.51 to 2.93 Å and 1 La at 3.05 Å (of which 1 La is now 3.28 Å away and 1 Se is now 3.49 Å away), and lies 0.6 Å off the site.", "Much of the conduction-band bottom lies on La, whose 4f levels r²SCAN+rVV10 misplaces, so the defect's levels are less sure than usual. Not every starting structure settled in the search for a distortion that traps a hole at a charge of −1, so a lower state at a charge of 0 may have been missed.", "The remaining notes are on the crystal's structure and ground state.", "At its size, the gap in r²SCAN+rVV10 is typically 20 to 40% too narrow, by our tests, and can be under half the real one."]}, "run_times": {"this_property": ["Our DFT code, r²SCAN DFPT permittivity and Born charges with their ground state (58 atoms, 18 k-points, further k-points of its own for the field's response): 5.7 min on 16 vCPUs (AMD EPYC).", "Our DFT code, RPA@r²SCAN dielectric matrix at one q-point with its ground state (58 atoms, 1 k-point, 6,389 empty bands, 100 eV screening cutoff): 19 min on 16 vCPUs (AMD EPYC).", "Our DFT code, DD-RSH-CAM single point (58 atoms, 4 k-points): 12 min on 32 vCPUs (AMD EPYC).", "Our DFT code, DD-RSH-CAM's screened stand-in single point with band energies (58 atoms, 4 k-points, bands at 2 k-points): 42 min on 32 vCPUs (AMD EPYC).", "Our DFT code, r²SCAN single point, 2 runs (58 atoms): 16 s (8 k-points) and 30 s (36 k-points) on 16 vCPUs (AMD EPYC).", "Our DFT code, r²SCAN single point with band energies, 6 runs (58 atoms, 18 k-points): from 30 s (bands at 4 k-points) to 71 s (bands at 25 k-points) on 16 vCPUs, summing to 5.2 min.", "Our DFT code, HSE06 single point with band energies (58 atoms, 4 k-points, bands at 2 k-points): 34 min on 32 vCPUs (AMD EPYC).", "Our DFT code, r²SCAN DFPT Γ-point phonons, permittivity and Born charges with their ground state (58 atoms, 18 k-points, further k-points of its own for the field's response): 15 min on 16 vCPUs (AMD EPYC).", "pydefect, finite-size charge corrections, 25 runs: 2 to 7 s each on 4 vCPUs (AMD EPYC), summing to 78 s.", "Its runs, timed or not, include those on the perfect crystal, and the semilocal search for the defect's structures."]}}